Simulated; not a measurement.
{"formula": "C12H15BN2", "space_group": "P2_1/m", "property": "spin–orbit splittings at the band edges", "method": {"name": "r²SCAN with spin–orbit coupling", "program": "dft", "known_error": "In our tests on 11 semiconductors with no atom heavier than tellurium, r²SCAN's split-off energies were typically 5% under the measured ones (in Carrier and Wei, arXiv:cond-mat/0403409), while its gaps are usually too narrow, and its spin splittings have had only one test against measurement (Sakano et al., arXiv:1205.3005)."}, "notes": ["The bands, and so the gap, were made self-consistent with spin–orbit coupling, with no atom moved.", "The crystal has an inversion, which with time reversal keeps every level twofold, so no band's spins are split.", "Coordinates of k are in the reciprocal axes of the conventional cell.", "The remaining notes are on the crystal's structure and ground state.", "In a crystal of molecules, the gap in r²SCAN+rVV10 was typically 35 to 45% narrower than by G₀W₀ in our tests."], "values": {"r²SCAN_gap_without_the_coupling_eV": 3.19, "r²SCAN_gap_with_the_coupling_eV": 3.19, "valence_top_at": "zone-boundary point k = (0.5, 0, −0.5)", "conduction_bottom_at": "Γ", "valence_spin_splitting_meV": 0, "valence_spin_splitting_coefficient_α_eV_Å": 0, "conduction_spin_splitting_meV": 0, "conduction_spin_splitting_coefficient_α_eV_Å": 0}, "structure": {"cell": {"a": 8.524, "b": 6.852, "c": 9.196, "beta": 98.68}, "sites": [["C", "2e", 0.0058, 0.25, 0.2218], ["C", "2e", 0.0528, 0.25, 0.375], ["C", "2e", 0.2114, 0.25, 0.436], ["C", "2e", 0.274, 0.25, 0.1932], ["C", "2e", 0.326, 0.25, 0.3432], ["C", "2e", 0.613, 0.25, 0.7405], ["C", "2e", 0.6343, 0.25, 0.8923], ["C", "2e", 0.7445, 0.25, 0.6666], ["C", "2e", 0.7863, 0.25, 0.9751], ["C", "2e", 0.8928, 0.25, 0.7491], ["C", "4f", 0.2683, 0.5557, 0.7908], ["H", "2e", 0.0206, 0.25, 0.9651], ["H", "2e", 0.2454, 0.25, 0.5545], ["H", "2e", 0.3582, 0.25, 0.1154], ["H", "2e", 0.452, 0.25, 0.3846], ["H", "2e", 0.494, 0.25, 0.6792], ["H", "2e", 0.5321, 0.25, 0.9494], ["H", "2e", 0.7315, 0.25, 0.5478], ["H", "2e", 1.0019, 0.25, 0.7024], ["H", "2e", 0.9619, 0.25, 0.4458], ["H", "4f", 0.2255, 0.0819, 0.8316], ["H", "4f", 0.2499, 0.5472, 0.6704], ["H", "4f", 0.3968, 0.5591, 0.8265], ["B", "2e", 0.8184, 0.25, 0.1529], ["N", "2e", 0.1207, 0.25, 0.1346], ["N", "2e", 0.9082, 0.25, 0.8966]], "relaxed_in": "r²SCAN+rVV10", "starting_structure": "a measured one from the Crystallography Open Database"}, "ground_state": {"method": "r²SCAN+rVV10", "program": "dft", "energy_above_hull_meV_per_atom": 222, "magnetic_order": "none"}, "notes_on_the_results": {"notes": ["Without the coupling, neither edge is a threefold level that lies clear of the other bands, so no split-off energy is given.", "The remaining notes are on the crystal's structure and ground state.", "Its volume ends 9% smaller than in the measured structure from which it began. The calculation leaves out thermal and zero-point expansion."]}, "run_times": {"this_property": ["r²SCAN single point, 2 runs (60 atoms): 10 s (24 k-points) and 37 s (80 k-points) on 16 vCPUs (Intel Xeon).", "r²SCAN single point with band energies, 2 runs (60 atoms, 24 k-points): 6 s (bands at 22 k-points) and 27 s (bands at 69 k-points) on 16 vCPUs.", "r²SCAN+SOC single point with band energies (60 atoms, 24 k-points, with a search for the band edges over many further k-points): 26 s on 16 vCPUs (Intel Xeon).", "Together these used 28 vCPU-minutes."]}}